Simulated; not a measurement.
{"formula": "K2MgHF3", "space_group": "Immm", "property": "relaxed structure and formation energy", "method": {"name": "r²SCAN", "program": "dft", "known_error": "On oxides and halides in our tests, it missed measured formation enthalpies by 0.07 eV per atom and volumes by 1% on average. Its competing phases and elements may have used any of our builds. Put on one zero, their energies agreed within 0.13 meV per atom in nine of ten, but about one magnetic run in fifty ended in another state."}, "notes": ["A learned potential took the relaxation's first steps, and DFT finished it. No distortion of lower symmetry was looked for, except any that an order of spins or orbitals brings, so the crystal may be unstable against one.", "The hull is built from a list of measured and predicted phases of these elements, in the same method. Most of those were relaxed by a learned potential and then loosely by DFT, which in a few left the potential's cell as it was.", "A label such as F1 counts that element's sites, in the structure's order.", "The formation energy is relative to bcc K, hcp Mg, H₂ molecules and F₂ molecules.", "Our list of phases has no other structure of this formula, so none was compared.", "The gap in r²SCAN is typically 20 to 30% too narrow, by our tests."], "values": {"formation_energy_eV_per_atom": -2.622, "energy_above_hull_meV_per_atom": 17, "cohesive_energy_eV_per_atom": 3.82, "band_gap_eV": 5.49, "gap_is_direct": false, "least_direct_gap_eV": 6.31, "density_g_per_cm3": 2.6, "volume_Å3_per_atom": 14.64, "magnetic_order": "none", "dimensions_of_bonding": 3, "is_polar": false, "nearest_neighbours_Å": {"Mg–H": 1.95, "Mg–F": 1.99, "K–F": 2.64}, "neighbours": {"K": "7 F (1 at 2.64, 2 at 2.76 and 4 at 2.79 Å) and 2 H at 2.80 Å", "Mg": "2 H at 1.95 Å and 4 F (2 at 1.99 and 2 at 2.01 Å) [MgH₂F₄ octahedron]", "H": "2 Mg at 1.95 Å (180° apart) and 4 K at 2.80 Å", "F1": "2 Mg at 1.99 Å (180° apart) and 4 K at 2.76 Å", "F2": "1 Mg at 2.01 Å and 5 K (1 at 2.64 and 4 at 2.79 Å)"}, "shortest_distances_of_other_pairs_Å": {"K–Mg": 3.41, "K–K": 3.87, "Mg–Mg": 3.89}, "lowest_mixture_of_other_formulas": [{"formula": "KMgF3", "space_group": "Pm-3m", "share_of_atoms": 0.714, "formation_energy_eV_per_atom": -3.577, "structure_is_from": "the Materials Project"}, {"formula": "KH", "space_group": "Fm-3m", "share_of_atoms": 0.286, "formation_energy_eV_per_atom": -0.292, "structure_is_from": "the Materials Project"}], "energy_above_that_mixture_meV_per_atom": 17}, "structure": {"cell": {"a": 3.893, "b": 3.985, "c": 13.212}, "sites": [["K", "4i", 0, 0, 0.3515], ["Mg", "2a", 0, 0, 0], ["H", "2b", 0, 0.5, 0.5], ["F", "2d", 0.5, 0, 0.5], ["F", "4i", 0, 0, 0.1518]], "relaxed_in": "r²SCAN", "before_relaxation": {"source": "a calculated one from the Alexandria database", "space_group": "Immm", "cell": {"a": 3.95, "b": 4.055, "c": 13.42}, "sites": [["K", "4i", 0, 0, 0.3514], ["Mg", "2a", 0, 0, 0], ["H", "2b", 0, 0.5, 0.5], ["F", "2d", 0.5, 0, 0.5], ["F", "4i", 0, 0, 0.1518]]}}, "notes_on_the_results": {"notes": ["Through its 2 H and 4 F, Mg shares corners with 4 Mg (Mg–H/F–Mg 180°). That count leaves out K.", "No moments survive from a start with parallel spins.", "The band gap is indirect, from the zone-boundary point k = (0.5, 0, 0.5) to the zone-boundary point k = (0, 0, 1). The least direct gap lies at the zone-boundary point k = (0, 0, 1). Here k is in the reciprocal axes of the conventional cell."]}, "run_times": {"relaxation_and_ground_state": ["The learned potential PET-MAD, first guess at the structure, which DFT may not use (7 atoms): 10 s on 4 vCPUs (Intel Xeon).", "r²SCAN single point, 2 runs (7 atoms): 7 s (120 k-points, spin-polarised) and 11 s (392 k-points) on 4 vCPUs (Intel Xeon).", "r²SCAN relaxation (7 atoms, 120 k-points, 4 steps): 7 s on 4 vCPUs (Intel Xeon).", "r²SCAN single point with band energies, 2 runs (7 atoms, 120 k-points): 5 s (bands at 10 k-points) and 9 s (bands at 99 k-points) on 4 vCPUs (Intel Xeon).", "Together these used 3.3 vCPU-minutes."]}}